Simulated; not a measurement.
{"formula": "Ni2Ga", "space_group": "P6_3/mmc", "property": "electron–phonon coupling and superconductivity", "method": {"name": "An attempt at harmonic phonons and their coupling to the electrons by linear response in r²SCAN, without spin–orbit coupling", "program": "dft", "known_error": "In our tests, several metals that have been made had an imaginary phonon in PBEsol, and of the 48 that didn't, three had one in r²SCAN."}, "notes": ["The remaining notes are on the crystal's structure and ground state.", "A real form can lie above another if it is made at high pressure or temperature. DFT can also misrank two forms, as r²SCAN puts rutile above anatase, and hcp Co above bcc."], "structure": {"cell": {"a": 3.998, "c": 4.962}, "sites": [["Ni", "2a", 0, 0, 0], ["Ni", "2c", "1/3", "2/3", 0.25], ["Ga", "2d", "1/3", "2/3", 0.75]], "relaxed_in": "r²SCAN", "starting_structure": "a calculated one from the Materials Project"}, "values": {"electron_phonon_coupling_lambda": null, "superconducting_temperature_K": null}, "ground_state": {"method": "r²SCAN", "program": "dft", "energy_above_hull_meV_per_atom": 32, "magnetic_order": "none"}, "notes_on_the_results": {"notes": ["No value is given. In r²SCAN it has an imaginary harmonic phonon, of 6.3i meV at Γ. The crystal may distort, or be held by its atoms' own motion, or the functional may be wrong. In that phonon, Ni has 53% of the atoms' mean square displacement and Ga 47%. That displacement is 100% along c. Of the mean square motion between Ni and its nearest neighbours (Ni and Ga), 11% is along the bonds and the rest across them.", "The remaining notes are on the crystal's structure and ground state.", "The crystal lies 32 meV per atom above another structure of this formula, one built by analogy with a form of Pt₂Ga, in space group Pmma."]}, "run_times": {"this_property": ["r²SCAN single point, 2 runs (6 atoms): 5 s (180 k-points) and 9 s (1,470 k-points) on 4 vCPUs (AMD EPYC).", "r²SCAN relaxation (6 atoms, 800 k-points, 3 steps): 10 s on 4 vCPUs (AMD EPYC).", "r²SCAN DFPT electron–phonon coupling with its ground state, Boltzmann resistivity and Eliashberg equations, stopped early after an imaginary phonon (6 atoms, 9×9×9 k-mesh, 3×3×3 q-mesh): 95 s on 60 vCPUs (Intel Xeon).", "Together these used 97 vCPU-minutes."]}}